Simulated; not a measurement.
{"formula": "Sr3CrSbO7", "space_group": "I4mm", "property": "band gap", "method": {"name": "HSE06, without phonons or spin–orbit coupling, but for the values that name the coupling", "program": "dft", "known_error": "In our tests on 44 magnetic insulators of 3d metals, HSE06 missed the measured gap, mostly an edge of absorption, by 0.7 eV on average, and was usually too wide."}, "notes": ["Whether the gap is direct is judged in the zone of the magnetic cell, which is twice as large as the crystal's primitive cell and folds its bands.", "That is with the moments along c, and is only an estimate, since a magnet's band edges may be other states in the two methods.", "The remaining notes are on the crystal's structure and ground state.", "r²SCAN+U can choose the wrong magnetic order, or give one to a crystal that really has none."], "structure": {"cell": {"a": 3.942, "c": 20.743}, "sites": [["Sr", "2a", 0, 0, 0], ["Sr", "2a", 0, 0, 0.1628], ["Sr", "2a", 0, 0, 0.3712], ["Cr", "2a", 0, 0, 0.5773], ["Sb", "2a", 0, 0, 0.7765], ["O", "2a", 0, 0, 0.483], ["O", "2a", 0, 0, 0.6845], ["O", "2a", 0, 0, 0.8719], ["O", "4b", 0, 0.5, 0.0828], ["O", "4b", 0, 0.5, 0.2808]], "relaxed_in": "r²SCAN+U (U = 1 eV on Cr)", "starting_structure": "a calculated one, made by putting other elements into a structure from the Materials Project or the Crystallography Open Database and relaxing it with the learned potential PET-OMat"}, "values": {"band_gap_eV": 1.9, "gap_type": "indirect", "least_direct_gap_eV": 2.2, "band_gap_with_spin_orbit_eV": 1.91, "sizes_of_the_largest_moments_within_atomic_spheres_μB": {"Cr": 2.39}}, "ground_state": {"method": "r²SCAN+U", "program": "dft", "energy_above_hull_meV_per_atom": 22, "band_gap_eV": 0.76, "band_gap_with_spin_orbit_eV": 0.77, "magnetic_order": "antiferromagnetic"}, "notes_on_the_results": {"notes": ["The gap with spin–orbit coupling is HSE06's, plus the 0.01 eV that the coupling adds to the gap in r²SCAN+U on this structure."]}, "run_times": {"this_property": ["HSE06 single point with band energies (24 atoms, 36 k-points, bands at 3 k-points, spin-polarised): 1.8 min on 16 vCPUs (AMD EPYC)."]}}